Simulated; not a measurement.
{"material": "amorphous SiO₂/largely crystalline HfO₂ with an oxide layer of 50% Al and 50% La", "family": "dipole layers between amorphous silica and largely crystalline hafnia", "design": {"dopant": "Al", "codopant": "La", "share": 50}, "added_cations_1e14_per_cm2": {"Al": 3.63, "La": 3.63}, "method": "Learned potentials made this structure. NEP89 quenched the two films, and PET-MAD relaxed them, and then, with every mass set to 25 u, melted the middle of the stack at 5000 K, held it at 3200 K for 4.5 ps, cooled it to 1400 K in 9 ps and then to 100 K, and relaxed it. r²SCAN at 500 eV (PAW, Γ point, dipole correction) then relaxed it for up to 12 steps, towards 0.12 eV/Å. Atoms tagged 0 stayed where the potentials put them, and those tagged 2 moved as one body. The undoped stacks' and crystalline oxides' values were calculated beforehand in the DFT code, with the same PAW files. A threshold shift is the vacuum step of a blank, which is the same stack with a layer of HfO₂, less this stack's.", "check_against_measurements": "This method missed its check: for six elements, differences between mean shifts were 0.32 V off, where 0.25 was allowed and predicting no change gives 0.44. That supports a large change's direction, and not its size. The other quantities are unchecked. Measured with Al alone, in other stacks: +40 mV for each 10¹⁴/cm² (Suarez-Segovia et al., IEEE Electron Device Letters), and +0.12 V for 0.56 nm of its oxide (Zheng et al., IEEE Transactions on Electron Devices, 2022).", "limits": "There is no silicon channel, gate metal or fixed charge, and the layer was put at the interface by hand. The potentials have no explicit long-range electrostatics. PET-MAD's energies favour large dipoles more than r²SCAN's do, so it probably exaggerates differences between layers. The slab's free faces can set its gap. The melt's height is fixed by an assumed volume for each oxide, which the added thickness mostly repeats.", "note": "This is one small glass. Its step scatters from glass to glass by 0.6 to 1.2 V, depending on the layer, so only the mean of many is a prediction. A state's shares are as the DFT code divides it among the atoms, and another division would give other shares.", "zero_of_the_shifts": "The blank only adds HfO₂ to HfO₂, which should shift nothing, yet its vacuum step lies 0.26 ± 0.05 V from that of the stack with no layer, for an unknown cause. So the zero of these shifts is unsure by about that much, and those from the blank were mostly more negative than the measured ones.", "threshold_shift_of_all_cells_V": {"mean": -0.405, "standard_error": 0.08, "cells": 128, "mean_from_the_stack_with_no_layer": -0.14}, "r2SCAN": {"vacuum_step_hafnia_less_silica_eV": -1.643, "slab_gap_eV": 4.052, "highest_filled_state_shares": {"O": 0.94, "Si": 0.04, "Hf": 0.0, "Al": 0.0, "La": 0.02}, "lowest_empty_state_shares": {"O": 0.39, "Si": 0.0, "Hf": 0.61, "Al": 0.0, "La": 0.0}, "threshold_shift_V": 0.255, "largest_force_left_eV_per_angstrom": 0.173, "dopants": {"Al": {"effective_coordination_number": 4.49, "oxygen_bond_angstrom": 1.83, "share_of_its_oxygens_on_Si": 0.18, "share_of_its_oxygens_on_Hf": 0.82}, "La": {"effective_coordination_number": 5.05, "oxygen_bond_angstrom": 2.422, "share_of_its_oxygens_on_Si": 0.44, "share_of_its_oxygens_on_Hf": 0.5}}, "Si_O_Si_bridges": 44, "oxygens_on_one_Si": 8, "O_O_bonds": 0}, "structure_from_the_learned_potentials": {"cell_angstrom": [10.5, 10.5, 29.0], "elements": "O O O Si O O Si Si O O O O O O Si O O Si Si O O O Si O O Si Si Si Si O O O Si Si O O O O O O O O O Si O Si O O O O O O Si Si Si O Si O Si O Si O O Si O Si Si O O O O O O O Hf O O O Hf O O O Hf O O O O Hf Hf Hf O Hf Hf Hf O Hf Hf O Hf O Hf Hf O O O Hf Hf O O O O O Hf O O O Hf O O O Hf Hf O Hf O Hf Hf O O O O O O O O O Hf O O O O O O O Al O O La Al O O O O La La Al O O Al O O O O La", "tags": "00101011101100111000011000001111010101111000110011001100011111110000110021212221121112122211212111211121221221111212221222212111111222112222121211111111111111111111", "positions_angstrom": [[1.993, 1.491, 8.839], [4.124, 2.274, 7.442], [0.076, 9.707, 12.014], [9.264, 4.665, 5.917], [8.772, 9.2, 10.158], [5.684, 2.677, 5.41], [4.846, 9.701, 9.486], [3.946, 3.643, 11.203], [8.033, 1.191, 10.116], [8.797, 4.752, 7.472], [7.154, 8.442, 12.728], [1.011, 5.756, 9.765], [2.145, 7.383, 7.902], [10.11, 0.345, 8.594], [5.877, 5.46, 10.228], [6.942, 6.471, 10.944], [3.682, 3.382, 9.653], [0.971, 0.713, 7.831], [4.201, 2.12, 5.836], [4.209, 0.537, 5.474], [8.827, 8.846, 5.927], [4.092, 2.338, 12.118], [8.638, 10.484, 9.196], [0.707, 1.694, 6.548], [6.186, 9.282, 5.906], [2.077, 8.446, 6.669], [9.853, 7.606, 6.237], [4.667, 9.713, 6.295], [7.543, 1.165, 13.879], [4.884, 7.771, 11.948], [8.248, 3.434, 11.938], [6.609, 4.676, 9.036], [0.854, 7.152, 8.866], [8.847, 2.464, 10.82], [7.365, 2.613, 7.541], [6.424, 0.994, 12.677], [4.688, 10.034, 7.883], [4.848, 0.467, 10.528], [2.471, 6.948, 11.56], [0.719, 8.331, 9.944], [4.037, 0.157, 13.234], [10.065, 7.369, 7.863], [2.804, 2.816, 5.263], [7.881, 3.848, 8.459], [6.163, 8.843, 9.987], [10.411, 0.723, 12.535], [1.689, 9.894, 7.274], [1.978, 3.761, 7.54], [0.592, 5.308, 12.571], [4.533, 6.313, 9.828], [3.549, 8.567, 5.994], [7.71, 10.076, 7.93], [4.919, 0.932, 12.092], [1.535, 5.615, 11.31], [2.926, 2.761, 8.409], [8.186, 3.61, 5.244], [1.425, 3.113, 6.155], [3.567, 8.774, 9.898], [6.467, 8.005, 11.376], [9.565, 7.228, 11.698], [3.79, 7.443, 10.779], [10.254, 1.802, 11.313], [9.016, 0.781, 13.374], [10.01, 8.583, 11.018], [9.304, 6.249, 5.501], [7.235, 2.443, 5.919], [7.643, 9.903, 6.32], [7.726, 0.898, 5.628], [9.004, 3.44, 9.527], [2.668, 4.468, 11.696], [0.268, 4.088, 5.584], [0.856, 7.983, 5.686], [8.245, 4.872, 23.703], [0.755, 9.697, 18.262], [1.701, 3.12, 23.327], [4.035, 4.819, 20.03], [8.242, 1.373, 23.699], [0.229, 10.121, 21.942], [9.616, 8.37, 22.228], [1.501, 8.201, 20.109], [6.85, 1.973, 17.054], [0.227, 3.122, 21.94], [5.07, 4.974, 18.109], [2.707, 0.575, 15.687], [9.325, 6.987, 18.073], [2.952, 10.127, 21.744], [4.071, 8.365, 20.134], [1.701, 10.12, 23.329], [1.702, 6.619, 23.323], [6.952, 6.62, 23.331], [5.831, 4.632, 16.32], [2.555, 9.897, 19.628], [4.367, 8.372, 22.226], [10.364, 5.645, 16.77], [2.996, 8.372, 23.695], [7.877, 10.168, 19.648], [8.076, 6.762, 19.618], [6.839, 8.464, 19.729], [6.948, 3.12, 23.328], [1.269, 6.966, 17.964], [8.265, 3.152, 19.531], [7.575, 3.745, 16.141], [0.552, 1.371, 23.755], [8.758, 0.006, 17.816], [2.996, 4.87, 23.694], [9.615, 1.37, 22.228], [2.165, 2.441, 16.481], [5.804, 8.374, 23.756], [5.477, 3.119, 21.938], [6.959, 1.433, 19.998], [3.414, 7.484, 14.83], [9.492, 1.416, 19.866], [5.499, 1.741, 18.674], [2.954, 6.622, 21.74], [1.621, 1.358, 19.324], [5.48, 6.622, 21.941], [4.363, 1.37, 22.228], [0.554, 4.873, 23.753], [8.965, 4.934, 20.151], [8.203, 10.121, 21.744], [6.95, 10.121, 23.328], [9.613, 4.871, 22.228], [8.246, 8.37, 23.701], [2.559, 6.476, 19.589], [0.554, 8.368, 23.754], [2.594, 3.109, 19.736], [5.276, 8.291, 18.324], [7.127, 0.075, 15.062], [8.874, 3.864, 17.732], [6.31, 3.61, 19.037], [0.659, 6.782, 15.369], [8.202, 6.621, 21.745], [0.23, 6.62, 21.934], [5.803, 4.87, 23.752], [4.097, 1.335, 20.076], [2.799, 2.931, 14.625], [4.366, 4.87, 22.224], [5.801, 1.37, 23.754], [2.948, 3.116, 21.741], [2.994, 1.372, 23.704], [3.721, 2.99, 17.933], [8.199, 3.124, 21.744], [0.411, 1.802, 16.984], [5.482, 10.122, 21.935], [2.779, 1.228, 14.022], [6.169, 10.326, 18.16], [9.347, 8.49, 20.078], [8.78, 5.5, 12.847], [0.002, 0.842, 18.375], [1.421, 4.39, 16.407], [1.506, 4.713, 19.548], [3.893, 6.627, 18.02], [6.418, 6.322, 18.616], [5.405, 8.723, 14.368], [2.33, 5.434, 14.417], [0.157, 8.105, 18.856], [5.921, 8.324, 16.471], [1.208, 1.042, 13.373], [7.32, 0.284, 16.795], [8.893, 5.132, 15.372], [7.526, 2.645, 14.505], [3.538, 9.485, 17.951], [5.347, 4.433, 11.37], [2.081, 8.688, 16.202]]}, "structure_after_r2SCAN": {"cell_angstrom": [10.5, 10.5, 29.0], "elements": "O O O Si O O Si Si O O O O O O Si O O Si Si O O O Si O O Si Si Si Si O O O Si Si O O O O O O O O O Si O Si O O O O O O Si Si Si O Si O Si O Si O O Si O Si Si O O O O O O O Hf O O O Hf O O O Hf O O O O Hf Hf Hf O Hf Hf Hf O Hf Hf O Hf O Hf Hf O O O Hf Hf O O O O O Hf O O O Hf O O O Hf Hf O Hf O Hf Hf O O O O O O O O O Hf O O O O O O O Al O O La Al O O O O La La Al O O Al O O O O La", "tags": "00101011101100111000011000001111010101111000110011001100011111110000110021212221121112122211212111211121221221111212221222212111111222112222121211111111111111111111", "positions_angstrom": [[1.993, 1.491, 8.839], [4.124, 2.274, 7.442], [0.038, 9.688, 12.049], [9.264, 4.665, 5.917], [8.762, 9.208, 10.162], [5.684, 2.677, 5.41], [4.799, 9.732, 9.482], [3.931, 3.681, 11.196], [8.01, 1.195, 10.088], [8.797, 4.752, 7.472], [7.086, 8.47, 12.718], [1.003, 5.75, 9.749], [2.145, 7.383, 7.902], [10.11, 0.345, 8.594], [5.861, 5.477, 10.202], [6.915, 6.509, 10.905], [3.669, 3.404, 9.652], [0.971, 0.713, 7.831], [4.201, 2.12, 5.836], [4.209, 0.537, 5.474], [8.827, 8.846, 5.927], [4.036, 2.39, 12.137], [8.638, 10.487, 9.189], [0.707, 1.694, 6.548], [6.186, 9.282, 5.906], [2.077, 8.446, 6.669], [9.853, 7.606, 6.237], [4.667, 9.713, 6.295], [7.463, 1.201, 13.76], [4.851, 7.766, 11.908], [8.243, 3.429, 11.901], [6.606, 4.681, 9.028], [0.854, 7.152, 8.866], [8.838, 2.456, 10.789], [7.365, 2.613, 7.541], [6.392, 1.06, 12.511], [4.688, 10.034, 7.883], [4.726, 0.507, 10.504], [2.435, 6.973, 11.53], [0.706, 8.33, 9.945], [4.007, 0.228, 13.246], [10.065, 7.369, 7.863], [2.804, 2.816, 5.263], [7.881, 3.848, 8.459], [6.128, 8.906, 9.994], [10.374, 0.732, 12.498], [1.689, 9.894, 7.274], [1.978, 3.761, 7.54], [0.564, 5.28, 12.539], [4.509, 6.316, 9.797], [3.549, 8.567, 5.994], [7.71, 10.076, 7.93], [4.855, 0.982, 12.056], [1.515, 5.628, 11.297], [2.926, 2.761, 8.409], [8.186, 3.61, 5.244], [1.425, 3.113, 6.155], [3.534, 8.782, 9.876], [6.438, 8.033, 11.349], [9.543, 7.223, 11.687], [3.754, 7.446, 10.738], [10.246, 1.779, 11.252], [8.962, 0.833, 13.309], [9.995, 8.578, 11.016], [9.304, 6.249, 5.501], [7.235, 2.443, 5.919], [7.643, 9.903, 6.32], [7.726, 0.898, 5.628], [9.017, 3.43, 9.503], [2.674, 4.519, 11.703], [0.268, 4.088, 5.584], [0.856, 7.983, 5.686], [7.862, 5.022, 23.512], [0.382, 9.874, 18.109], [1.318, 3.27, 23.136], [3.722, 4.983, 19.841], [7.86, 1.523, 23.508], [-0.154, 10.271, 21.751], [9.232, 8.52, 22.038], [1.171, 8.378, 19.915], [6.306, 1.886, 16.803], [-0.156, 3.272, 21.749], [4.765, 5.09, 17.872], [2.502, 0.639, 15.654], [9.032, 7.092, 17.898], [2.569, 10.278, 21.553], [3.725, 8.521, 19.94], [1.318, 10.271, 23.139], [1.318, 6.769, 23.132], [6.569, 6.77, 23.14], [5.536, 4.73, 16.096], [2.204, 10.095, 19.372], [3.984, 8.522, 22.035], [10.071, 5.711, 16.622], [2.612, 8.522, 23.505], [7.456, 10.316, 19.502], [7.75, 6.892, 19.419], [6.489, 8.543, 19.64], [6.565, 3.27, 23.137], [0.964, 7.147, 17.756], [7.952, 3.254, 19.384], [7.242, 3.698, 16.041], [0.17, 1.521, 23.565], [8.282, 0.066, 17.647], [2.613, 5.02, 23.503], [9.232, 1.521, 22.037], [1.702, 2.384, 16.445], [5.421, 8.524, 23.565], [5.094, 3.269, 21.747], [6.622, 1.646, 19.853], [3.269, 7.579, 14.822], [9.174, 1.501, 19.64], [5.144, 1.909, 18.51], [2.571, 6.772, 21.549], [1.313, 1.716, 18.67], [5.097, 6.772, 21.75], [3.98, 1.52, 22.037], [0.171, 5.023, 23.562], [8.626, 5.074, 19.952], [7.82, 10.271, 21.554], [6.568, 10.271, 23.137], [9.23, 5.021, 22.038], [7.863, 8.521, 23.51], [2.246, 6.683, 19.385], [0.172, 8.518, 23.563], [2.282, 3.347, 19.512], [4.965, 8.41, 18.23], [6.95, 0.115, 14.861], [8.601, 3.75, 17.567], [6.067, 3.775, 18.742], [0.399, 6.728, 15.172], [7.819, 6.771, 21.554], [-0.153, 6.77, 21.743], [5.42, 5.02, 23.562], [3.647, 1.459, 19.877], [2.61, 2.997, 14.665], [3.983, 5.02, 22.033], [5.418, 1.52, 23.563], [2.566, 3.266, 21.55], [2.611, 1.522, 23.513], [3.472, 3.218, 17.785], [7.816, 3.274, 21.553], [-0.104, 1.706, 16.498], [5.099, 10.272, 21.744], [2.719, 1.327, 14.018], [5.696, 10.46, 18.297], [8.997, 8.617, 19.887], [8.746, 5.483, 12.853], [-0.514, 0.932, 18.002], [1.075, 4.386, 16.381], [1.174, 4.941, 19.388], [3.609, 6.767, 17.814], [6.114, 6.5, 18.341], [5.27, 8.782, 14.257], [2.194, 5.389, 14.431], [-0.178, 8.255, 18.676], [5.909, 8.906, 16.464], [1.182, 1.062, 13.315], [6.749, 0.089, 16.63], [8.543, 5.182, 15.327], [7.4, 2.684, 14.391], [3.158, 9.533, 17.762], [5.344, 4.454, 11.355], [1.737, 8.792, 15.944]]}, "run_times": ["melt and quench of 2 cells with the learned potential PET-MAD, 64 runs (164 atoms): 2,289 to 4,539 s each on 4 vCPUs (AMD EPYC, Intel Xeon).", "r²SCAN relaxation, 128 runs (164 atoms): 127 to 995 s each on 16 vCPUs (AMD EPYC, Intel Xeon).", "HSE06 single point, 4 runs (164 atoms): 463 to 758 s each on 16 vCPUs (AMD EPYC)."]}